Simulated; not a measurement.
{"formula": "RhPt3Sn", "space_group": "Cmcm", "property": "relaxed structure and formation energy", "method": {"name": "r²SCAN", "program": "our DFT code", "known_error": "On alloys and other crystals with few anions or none in our tests, it missed measured formation enthalpies by 0.05 eV per atom and volumes by 1.5% on average. Its competing phases and elements may have used any of our builds. Put on one zero, their energies agreed within 0.13 meV per atom in nine of ten, but about one magnetic run in fifty ended in another state."}, "notes": ["A learned potential took the relaxation's first steps, and DFT finished it. No distortion of lower symmetry was looked for, except any that an order of spins or orbitals brings, so the crystal may be unstable against one.", "The values with spin–orbit coupling rest on a further run, with no atom moved and the spins started along c. All the others leave it out. In our tests on six compounds, our DFT code and VASP differed by 0.01 eV per atom on average in the coupling's effect on the formation energy.", "The hull is built from a list of measured and predicted phases of these elements, in the same method. Most of those were relaxed by a learned potential and then loosely by DFT, which in a few left the potential's cell as it was.", "In our tests the cohesive energies of 22 transition metals missed by 0.4 eV per atom on average, and a compound carries its elements' errors in proportion.", "The states at the Fermi level are averaged over about 0.1 eV.", "A label such as Pt1 counts that element's sites, in the structure's order.", "The formation energy is relative to fcc Rh, fcc Pt and grey Sn.", "Our list of phases has no other structure of this formula, so none was compared.", "r²SCAN puts grey tin, the reference for Sn, about 0.1 eV per atom too far below white tin, the metal (against the real difference in Mehl et al., arXiv:2010.07168). So a metal's formation energy can be about 0.1 eV too high for each Sn atom, as our fit to measured intermetallics also finds, with a wide scatter. That changes its energy above the hull only where elemental Sn is a competing phase.", "The magnetic orders were compared without spin–orbit coupling, which is strong on Rh, and can change which is lowest."], "caution": "Some of these results are doubtful; see the notes after them.", "structure": {"cell": {"a": 3.993, "b": 19.868, "c": 3.98}, "sites": [["Rh", "4c", 0, 0.1506, 0.25], ["Pt", "4c", 0, 0.5518, 0.25], ["Pt", "4c", 0, 0.7494, 0.25], ["Pt", "4c", 0, 0.9507, 0.25], ["Sn", "4c", 0, 0.3517, 0.25]], "relaxed_in": "r²SCAN", "before_relaxation": {"source": "a calculated one from the Alexandria database", "space_group": "Cmcm", "cell": {"a": 4.041, "b": 19.945, "c": 4.02}, "sites": [["Rh", "4c", 0, 0.1506, 0.25], ["Pt", "4c", 0, 0.5519, 0.25], ["Pt", "4c", 0, 0.7492, 0.25], ["Pt", "4c", 0, 0.9512, 0.25], ["Sn", "4c", 0, 0.3521, 0.25]]}}, "values": {"formation_energy_eV_per_atom": -0.25, "energy_above_hull_meV_per_atom": 70, "cohesive_energy_eV_per_atom": 5.4, "band_gap_eV": 0.0, "states_at_fermi_level_per_eV_per_atom": 0.76, "unenhanced_sommerfeld_coefficient_mJ_per_K2_per_mol_of_atoms": 1.79, "density_g_per_cm3": 16.98, "volume_Å3_per_atom": 15.79, "magnetic_order": "ferromagnetic", "kind_of_order_is_decided_in_this_method": true, "net_moment_μB_per_formula_unit": 0.71, "formation_energy_with_spin_orbit_eV_per_atom": -0.227, "band_gap_with_spin_orbit_eV": 0.0, "states_at_fermi_level_with_spin_orbit_per_eV_per_atom": 0.82, "dimensions_of_bonding": 3, "is_polar": false, "nearest_neighbours_Å": {"Pt–Sn": 2.76, "Pt–Pt": 2.79, "Rh–Pt": 2.8}, "neighbours": {"Rh": "8 Pt (4 at 2.80, 2 at 2.81 and 2 at 2.83 Å) and 4 Sn at 2.82 Å [cuboctahedron]", "Pt1": "2 Sn at 2.76 Å, 2 Rh at 2.80 Å and 8 Pt (4 at 2.82, 2 at 2.83 and 2 at 2.86 Å) [cuboctahedron]", "Pt2": "4 Rh (2 at 2.80 and 2 at 2.81 Å), 4 Pt at 2.82 Å and 4 Sn (2 at 2.83 and 2 at 2.85 Å) [cuboctahedron]", "Pt3": "8 Pt (2 at 2.79, 4 at 2.82 and 2 at 2.83 Å), 2 Sn at 2.80 Å and 2 Rh at 2.83 Å [cuboctahedron]", "Sn": "8 Pt at 2.76 to 2.85 Å and 4 Rh at 2.82 Å [cuboctahedron]"}, "shortest_distances_of_other_pairs_Å": {"Rh–Rh": 3.98, "Sn–Sn": 3.98}, "lowest_mixture_of_other_formulas": [{"formula": "RhPt5Sn2", "space_group": "Pbam", "share_of_atoms": 0.8, "formation_energy_eV_per_atom": -0.394, "structure_is_from": "OQMD"}, {"formula": "RhPt", "space_group": "I4_1/amd", "share_of_atoms": 0.2, "formation_energy_eV_per_atom": -0.029, "structure_is_from": "Alexandria"}], "energy_above_that_mixture_meV_per_atom": 70}, "notes_on_the_results": {"notes": ["DFT often gives a metal weak moments that the real one lacks, so this one's may not be real.", "Spin–orbit coupling takes its largest spin moment from 0.36 to 0.23 μB."]}, "run_times": {"relaxation_and_ground_state": ["The learned potential PET-MAD, first guess at the structure, which DFT may not use (10 atoms): 13 s on 4 vCPUs (AMD EPYC).", "Our DFT code, r²SCAN single point, 7 runs (10 atoms): from 19 s (243 k-points, light settings) to 57 s (243 k-points, spin-polarised, light settings) on 4 vCPUs (Intel Xeon), summing to 4.2 min.", "Our DFT code, r²SCAN single point, 6 runs (spin-polarised): from 7 s (10 atoms, 432 k-points, light settings) to 25 s (20 atoms, 280 k-points) on 16 vCPUs (AMD EPYC), summing to 88 s.", "Our DFT code, r²SCAN relaxation, 2 runs (10 atoms, spin-polarised): 14 s (240 k-points, 6 steps) and 25 s (560 k-points, 4 steps) on 16 vCPUs (AMD EPYC).", "Our DFT code, r²SCAN single point, 4 runs (spin-polarised, light settings): from 32 s (20 atoms, 98 k-points) to 2.9 min (40 atoms, 108 k-points) on 16 vCPUs (AMD EPYC), summing to 4.7 min.", "Our DFT code, r²SCAN single point with band energies (10 atoms, 560 k-points, bands at 270 k-points, spin-polarised): 23 s on 16 vCPUs (AMD EPYC).", "Our DFT code, r²SCAN single point with density of states (10 atoms, 100 k-points, 800-point k-mesh for the density of states, spin-polarised): 11 s on 16 vCPUs (AMD EPYC).", "Our DFT code, r²SCAN+SOC single point with density of states (10 atoms, 100 k-points, 800-point k-mesh for the density of states): 30 s on 16 vCPUs (AMD EPYC).", "Together these used 2.4 vCPU-hours."]}}